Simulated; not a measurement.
{"formula": "Sr2IrPt3Al4", "space_group": "P-4m2", "property": "electron–phonon coupling and superconductivity", "method": {"name": "Harmonic phonons and their coupling to the electrons by linear response in r²SCAN, without spin–orbit coupling, and then the isotropic Eliashberg equations, with an assumed μ* of 0.13, the conventional value (arXiv:cond-mat/9604124), which we take at the phonons' root mean square energy", "program": "dft", "known_error": "In our tests on 39 superconductors it gave 0.3 to 5.5 times the measured transition temperature, and typically 1.3 times, on 20 its λ was typically 1.5 times the value inferred from experiment, and a few metals that hardly superconduct, or don't, got transitions of up to 12 K."}, "notes": ["The mesh of phonons stands for a supercell 12 Å wide. The electrons' smearing of 0.4 eV, with which the phonons were calculated, can hide a weak charge-density wave. For the sums over the Fermi surface, the phonons and their coupling were interpolated onto a much denser mesh.", "With an eighth of the points on the mesh for the Fermi surface, λ comes out within 1%. The full mesh's density of states is within 3% of the converged one. The phonons' own mesh wasn't refined. At q = (0, 0, 0.5), q = (0.5, 0, 0.5) and q = (0.5, 0.5, 0.5) in the reciprocal axes of the cell that is given, where a distortion would double the primitive cell, the phonons are merely interpolated, so an instability there could be missed.", "Spin–orbit coupling is left out, which may matter with Ir and Pt.", "A transition temperature of zero means that none was found down to 0.1 K."], "structure": {"cell": {"a": 4.316, "c": 10.407}, "sites": [["Sr", "2g", 0, 0.5, 0.2433], ["Ir", "1a", 0, 0, 0], ["Pt", "1b", 0.5, 0.5, 0], ["Pt", "2g", 0, 0.5, 0.6304], ["Al", "1c", 0.5, 0.5, 0.5], ["Al", "1d", 0, 0, 0.5], ["Al", "2g", 0, 0.5, 0.8792]], "relaxed_in": "r²SCAN", "starting_structure": "a calculated one from the Alexandria database"}, "values": {"electron_phonon_coupling_lambda": 0.33, "lambda_by_the_element_that_moves": {"Sr": 0.05, "Ir": 0.04, "Pt": 0.15, "Al": 0.1}, "three_lowest_branches_share_of_lambda_percent": 33, "most_strongly_coupled_share_of_the_zone_that_gives_half_of_lambda_percent": 45, "superconducting_temperature_K": 0.0, "superconducting_temperature_at_other_mu_star_K": {"0.10": 0.15, "0.16": 0}, "superconducting_temperature_anisotropic_K": 0.0, "sommerfeld_coefficient_with_phonon_enhancement_mJ_per_K2_per_mol_of_formula_units": 13, "states_of_both_spins_at_fermi_level_per_eV_per_atom": 0.41, "plasma_energy_eV": 4.0, "root_mean_square_fermi_speed_1e6_m_per_s": 0.54, "coupling_weighted_logarithmic_mean_phonon_energy_meV": 13, "coupling_weighted_root_mean_square_phonon_energy_meV": 20, "lambda_times_mean_square_phonon_energy_meV2": 140, "phonon_energy_below_which_half_of_lambda_lies_meV": 11, "highest_phonon_energy_meV": 44}, "ground_state": {"method": "r²SCAN", "program": "dft", "energy_above_hull_meV_per_atom": 14, "magnetic_order": "none"}, "run_times": {"this_property": ["r²SCAN single point, 2 runs (10 atoms): 9 s (64 k-points) and 18 s (432 k-points) on 4 vCPUs (Intel Xeon).", "r²SCAN relaxation (10 atoms, 196 k-points, 5 steps): 23 s on 4 vCPUs (Intel Xeon).", "r²SCAN DFPT electron–phonon coupling with its ground state, Boltzmann resistivity and Eliashberg equations (10 atoms, 216 k-points, 8-point q-mesh, 4,096-point fine k- and q-mesh): 22 min on 60 vCPUs (Intel Xeon).", "Together these used 22 vCPU-hours."]}}